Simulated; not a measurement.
{"formula": "Cs2PdBr2Cl2", "space_group": "Cmmm", "property": "band gap", "method": {"name": "HSE06, without phonons or spin–orbit coupling, but for the values that name the coupling", "program": "dft", "known_error": "We have no test on such crystals, and in our tests on nine compounds of Pd, Pt or Ir without moments, none an oxide, fluoride or chloride, HSE06 missed the measured gap by 0.3 eV on average, either way."}, "notes": ["If this gap lies between the filled and the empty d levels of Pd, excitations within that shell can absorb light far below it.", "Coordinates of k are in the reciprocal axes of the conventional cell."], "structure": {"cell": {"a": 10.084, "b": 11.137, "c": 4.718}, "sites": [["Cs", "4e", 0.25, 0.25, 0], ["Pd", "2c", 0.5, 0, 0.5], ["Br", "4h", 0.2559, 0, 0.5], ["Cl", "4j", 0, 0.2918, 0.5]], "relaxed_in": "r²SCAN+rVV10", "starting_structure": "a calculated one, made by putting other elements into a structure from the Materials Project or the Crystallography Open Database and relaxing it with the learned potential PET-OMat"}, "values": {"band_gap_eV": 2.91, "gap_type": "direct", "valence_top_at": "zone-boundary point k = (0, 1, 0)", "conduction_bottom_at": "zone-boundary point k = (0, 1, 0)", "least_direct_gap_eV": 2.91, "band_gap_with_spin_orbit_eV": 2.82}, "ground_state": {"method": "r²SCAN+rVV10", "program": "dft", "energy_above_hull_meV_per_atom": 15, "band_gap_eV": 1.71, "magnetic_order": "none"}, "notes_on_the_results": {"notes": ["The gap with spin–orbit coupling is HSE06's, less the 0.09 eV that the coupling takes from the gap in r²SCAN on this structure."]}, "run_times": {"this_property": ["HSE06 single point with band energies (7 atoms, 45 k-points, bands at 5 k-points): 8 s on 16 vCPUs (AMD EPYC).", "r²SCAN single point, 2 runs (7 atoms): 7 s (45 k-points) and 7 s (144 k-points) on 4 vCPUs (AMD EPYC).", "r²SCAN single point with band energies, 2 runs (7 atoms, 45 k-points): 4 s (bands at 4 k-points) and 7 s (bands at 46 k-points) on 4 vCPUs (AMD EPYC).", "r²SCAN+SOC single point with band energies (7 atoms, 45 k-points, with a search for the band edges over many further k-points): 9 s on 16 vCPUs (AMD EPYC).", "Together these used 6.2 vCPU-minutes.", "Of these, the runs added for a study of the band edges with spin–orbit coupling (methods run: r²SCAN, r²SCAN+SOC) used 4.1 vCPU-minutes.", "A calculation may also rest on runs that weren't added for it."]}}